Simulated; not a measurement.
{"formula": "V2O5", "space_group": "C2/m", "property": "effective masses", "method": {"name": "r²SCAN without spin–orbit coupling or phonons, as the bare bands' conductivity masses, averaged over each edge's carriers at 300 K", "program": "The DFT code and BoltzTraP2 26.3.1", "known_error": "We have no test on bands as narrow as its holes', whose masses depend strongly on the functional, and whose real carriers often hop as small polarons, while in our tests the electrons' masses of 12 semiconductors were 8% off HSE06's."}, "notes": ["A carrier's mass is the harmonic mean over directions.", "The distance to the next band is the least at one k-point, among the states within 0.1 eV of the edge.", "Values are capped at 50 mₑ. A heavier mass is only rough, and the interpolation's noise can make it far too light.", "Coordinates of k are in the reciprocal axes of the conventional cell.", "The remaining notes are on the crystal's structure and ground state.", "The gap in r²SCAN is typically 20 to 30% too narrow, by our tests."], "caution": "The crystal's structure or ground state is in some doubt; see the notes after the results.", "values": {"electron_mass_mₑ": 2.1, "electron_masses_by_direction_mₑ": {"along b": 0.76, "along a": 7.1, "normal to the ab plane": "over 50"}, "electron_density_of_states_mass_mₑ": 4.2, "effective_density_of_conduction_states_at_300_K_per_cm3": 2.1e+20, "conduction_bottom_at": "zone-boundary point k = (1, 0, 0)", "distance_to_the_next_conduction_band_eV": 0.27, "hole_mass_mₑ": 6.9, "hole_masses_by_direction_mₑ": {"along b": 3.0, "along a": 9.4, "normal to the ab plane": "over 50"}, "hole_density_of_states_mass_mₑ": 9.7, "effective_density_of_valence_states_at_300_K_per_cm3": 7.5e+20, "valence_top_at": "near k = (0.07, 0.44, −0.45)", "distance_to_the_next_valence_band_eV": 0.2}, "structure": {"cell": {"a": 15.451, "b": 3.565, "c": 10.154, "beta": 110.54}, "sites": [["V", "4i", 0.1171, 0, 0.1145], ["V", "4i", 0.2907, 0, 0.414], ["V", "4i", 0.3398, 0, 0.1114], ["O", "2a", 0, 0, 0], ["O", "4i", 0.1123, 0, 0.2672], ["O", "4i", 0.1825, 0, 0.9438], ["O", "4i", 0.2439, 0, 0.5744], ["O", "4i", 0.2672, 0, 0.2235], ["O", "4i", 0.3637, 0, 0.9258], ["O", "4i", 0.3978, 0, 0.4792], ["O", "4i", 0.4404, 0, 0.2202]], "relaxed_in": "r²SCAN", "starting_structure": "a calculated one from the Materials Project"}, "ground_state": {"method": "r²SCAN", "program": "dft", "energy_above_hull_meV_per_atom": 35, "magnetic_order": "none"}, "notes_on_the_results": {"notes": ["Electrons, whose edge lies at the zone-boundary point k = (1, 0, 0): 0.76 mₑ along b, 7.08 along a and 340 normal to the ab plane, with a harmonic mean of 2.06. Their density-of-states mass, with all bands and valleys, is 4.17 mₑ. At the edge's own wavevector, the next band lies 0.37 eV higher. Among the states within 0.1 eV of the edge, that vertical distance falls to about 0.27 eV.", "Holes, whose edge lies at a point near k = (0.07, 0.44, −0.45): 3.03 mₑ along b, 9.44 along a and 610 normal to the ab plane, with a harmonic mean of 6.85. Their density-of-states mass, with all bands and valleys, is 9.66 mₑ. At the edge's own wavevector, the next band lies 0.39 eV lower. Among the states within 0.1 eV of the edge, that vertical distance falls to about 0.20 eV.", "The remaining notes are on the crystal's structure and ground state.", "The crystal lies 35 meV per atom above another structure of this formula, one from our own calculations in space group P4/n.", "Another structure of this formula, a measured one (COD 2020756) in space group Pmmn, lies 23 meV per atom below the crystal."]}, "run_times": {"this_property": ["r²SCAN single point with band energies, 5 runs (21 atoms, 60 k-points): from 10 s (bands at 64 k-points) to 21 s (bands at 288 k-points) on 16 vCPUs (AMD EPYC), summing to 85 s.", "r²SCAN single point with band energies (21 atoms, 60 k-points, bands at 1 k-point): 14 s on 4 vCPUs (AMD EPYC).", "BoltzTraP2, band interpolation and Boltzmann transport (21 atoms, 7 bands, 568 irreducible k-points): 6 s on 4 vCPUs (AMD EPYC).", "Together these used 24 vCPU-minutes."]}}